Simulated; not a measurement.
{"formula": "PaBr3", "space_group": "P-1", "property": "band gap", "method": {"name": "HSE06, without phonons or spin–orbit coupling", "program": "dft", "known_error": "We have no test on such magnets, and in our tests on four magnetic dioxides of actinides HSE06 missed the measured gap by 0.3 eV on average."}, "notes": ["The least direct gap is taken within one spin.", "Spin–orbit coupling, which is left out, splits a partly filled f shell, and may change this gap markedly.", "Coordinates of k are in the reciprocal axes of the conventional cell.", "The remaining notes are on the crystal's structure and ground state.", "Few compounds of Pa have been made, so a missing competing phase is likelier than usual.", "A partly filled 5f shell has several states in r²SCAN, and a calculation can end in one that is up to 0.1 eV per atom above the lowest, with another gap and another ranking of the magnetic orders. An order of the 5f electrons can distort a crystal far more here than it really does: in our tests it strained a cubic one by 3.5%.", "r²SCAN puts the filled 5f levels of protactinium too high and the empty ones too low, so the real gap may be much wider than r²SCAN's, as it was by 1.5 to 2 eV in our tests of three dioxides.", "r²SCAN+rVV10 can choose the wrong magnetic order, or give one to a crystal that really has none."], "caution": "The crystal's structure or ground state is in some doubt; see the notes after the results.", "values": {"band_gap_eV": 0.99, "gap_type": "indirect", "valence_top_at": "zone-boundary point k = (0, 0, 0.5)", "conduction_bottom_at": "zone-boundary point k = (0, 0.5, −0.5)", "least_direct_gap_eV": 1.06, "least_direct_gap_at": "zone-boundary point k = (0, 0.5, −0.5)", "band_gap_with_spin_orbit_eV": null}, "structure": {"cell": {"a": 6.695, "b": 6.96, "c": 7.063, "alpha": 100.45, "beta": 98.84, "gamma": 118.73}, "sites": [["Pa", "2i", 0.1814, 0.3622, 0.0015], ["Br", "2i", 0.0842, 0.9212, 0.7625], ["Br", "2i", 0.2633, 0.7683, 0.2706], ["Br", "2i", 0.4102, 0.5856, 0.7299]], "relaxed_in": "r²SCAN+rVV10", "starting_structure": "a calculated one from the Open Quantum Materials Database"}, "ground_state": {"method": "r²SCAN+rVV10", "program": "dft", "energy_above_hull_meV_per_atom": 84, "band_gap_eV": 0.36, "band_gap_with_spin_orbit_eV": 0.26, "magnetic_order": "ferromagnetic", "kind_of_order_is_decided_in_this_method": false}, "notes_on_the_results": {"notes": ["Both edges belong to the majority spin.", "HSE06 with spin–orbit coupling isn't set up here for magnets. The change that the coupling makes in r²SCAN+rVV10 would leave a gap of 0.89 eV, but what it does to this partly filled shell there needn't hold in HSE06.", "The remaining notes are on the crystal's structure and ground state.", "The crystal's relaxation began in space group C2/m with 8 atoms in the primitive cell, and didn't keep that symmetry.", "The crystal lies 84 meV per atom above another structure of this formula, one built by analogy with a form of NpBr₃, in space group Cmcm.", "The ground state's moments on protactinium are the spins alone, without the orbital moments that spin–orbit coupling brings. The real moments on protactinium, and their order, may be quite different, or they may vanish.", "The magnetic order is undecided, since an order that lay near or below parallel spins in rougher runs has no final run on this structure."]}, "run_times": {"this_property": ["HSE06 single point with band energies, 2 runs (8 atoms, 3×3×3 k-mesh, bands at 8 k-points, spin-polarised): 3.0 to 4.7 min each on 16 vCPUs (AMD EPYC).", "PBEsol+U single point, 2 runs (8 atoms, 12 k-points, spin-polarised): 7 to 9 s each on 4 vCPUs (AMD EPYC).", "PBEsol+U search for the lowest filling of the orbitals (8 atoms, 12 k-points, spin-polarised, light settings): 8 s on 4 vCPUs (AMD EPYC).", "Together these used 2.1 vCPU-hours."]}}